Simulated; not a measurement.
{"pair": "Si–As", "atomic_numbers": [14, 33], "series": ["Short-range repulsion between Si and another atom", "Short-range repulsion between As and another atom"], "about": "The energy of two neutral atoms as they're pushed together, over that of the separate atoms in the same method. It sets how an ion scatters and slows in plasma etching, sputtering and implantation. Each value is that of the lowest electronic state found with the nuclei at rest. A real collision can be too fast to stay in that state, and can eject electrons, and in a solid the neighbours change the last few eV.", "method": "All-electron calculations in PySCF, spin-unrestricted, with scalar relativity (spin-free X2C), Gaussian nuclei, density fitting and no spin–orbit coupling. The basis is Dyall's uncontracted all-electron triple-zeta one, to which we added even-tempered diffuse functions, and d and f functions in its gaps. It has no counterpoise correction. Of the functionals, r²SCAN is the main one, and only ωB97M-V has a term for dispersion.", "search": "At each distance r²SCAN searched the spins and the numbers of filled σ, π, δ and φ orbitals, in the like double-zeta basis, with real orbitals and the symmetry C2v. It moved one electron at a time, tried the neighbouring distances' configurations and orbitals, and tried opposite spins on the two atoms. The other methods ranked up to twelve of its configurations within 2 eV of its lowest, in that basis. Its own lowest few and each of theirs were then run in the triple-zeta basis, where each method gives its lowest. They all start from r²SCAN's orbitals, so they can miss a state that it puts higher or lacks, as where Hartree–Fock would part the two spins further, or slide into another of the same symmetry. No solution's stability was tested, so one may be a saddle point, and too high. For each free atom, up to eight within 2 eV were run in every method. A d-block atom was also run from every high-spin filling of its s and d orbitals, and of their hybrids. Under about 100 eV, Hartree–Fock then made a like search of its own for the pair, and gives the lower of its two results. MP2 and CCSD(T) weren't run on that search's states.", "correlated_methods": "CCSD(T) is unrestricted MP2 in the triple-zeta basis, plus the difference between CCSD(T) and MP2 in the double-zeta one, without its highest empty orbitals. For the pair it's the lowest over the configurations that are lowest in r²SCAN, ωB97M-V or MP2. A run with an amplitude over 0.6 has broken down, and isn't counted, for the pair or for an atom. CCSD(T) also needs the same Hartree–Fock determinant in both bases. So under 100 eV it isn't given where a jump in the difference between their MP2 correlation energies suggests otherwise, as at about 0.2% of points. MP2 and CCSD(T) correlate the outer 35 of the 47 electrons, and are given only at distances where a gap still lies between those and the rest. In MP2 tests of four heavy pairs that freeze shallow shells, that raised the repulsion by up to 4% at 20 to 110 eV, and by up to 16% at a few eV.", "formulas": "ZBL, Kr–C and Molière aren't calculations of this pair. They're the general screened Coulomb formulas that simulators of sputtering and implantation use, with the last two on Firsov's screening length, as in SDTrimSP's manual (Mutzke et al., report IPP 2019-02).", "numerical_checks": "A sample of 89 pairs was searched again, about twice as widely. Atoms with open d shells are the hardest to search, and there is one such atom in 39 of those pairs, and two in 14. Of the sample's 1845 distances, the second search was over 0.05 eV lower at 5 (at worst by 0.08 eV, for Mg–La at 2.2 Å, or 4% of its energy of 2.11 eV), and the first at 4 (at worst by 0.12 eV, for Br–Zr at 2 Å, or 7.1% of its energy of -1.67 eV). At 24 test geometries of 12 pairs, a much finer grid, exact integrals on the same density, and dropping fewer nearly dependent functions each moved r²SCAN's repulsion by at most 0.004 eV, and at most 0.7%.", "lab_check": "This sort of pair hasn't been checked against measurements, which we have only for pairs of noble gases. Pairs of noble gases missed our check against 26 curves of 14 pairs, which were fitted to the scattering of fast beams between 1954 and 1974, and mostly come from one review (Leonas, Sov. Phys. Usp. 15, 266 (1973)). At the middles of those curves, from 0.4 to 78 eV, r²SCAN's closest approach is off by a mean 5.4% (the mark was 5%, the signed mean is +3.7% and the worst 13%), CCSD(T)'s by 5.4% and the ZBL formula's by 9.7%. In its changes between pairs, of a mean 0.61 Å, r²SCAN is off by 21% (the mark was a third), with the right sign in 219 of the 222 over 0.1 Å.", "free_atoms_in_r²SCAN": {"Si": {"spin": 2, "highest_filled_level_eV": -4.9}, "As": {"spin": 3, "highest_filled_level_eV": -6.31}}, "energies_eV": [{"distance_Å": 0.2, "r²SCAN": 8778.0, "LDA": 8760.6, "PBE0": 8774.7, "ωB97M-V": 8778.8, "Hartree–Fock": 8787.0, "MP2": 8780.8, "CCSD(T)": 8781.2, "ZBL": 8611.5, "Kr–C": 8677.8, "Molière": 8400.6}, {"distance_Å": 0.25, "r²SCAN": 5489.6, "LDA": 5475.7, "PBE0": 5487.6, "ωB97M-V": 5491.0, "Hartree–Fock": 5499.2, "MP2": 5492.4, "CCSD(T)": 5492.9, "ZBL": 5350.0, "Kr–C": 5454.9, "Molière": 5375.6}, {"distance_Å": 0.3, "r²SCAN": 3571.3, "LDA": 3559.4, "PBE0": 3569.8, "ωB97M-V": 3572.7, "Hartree–Fock": 3580.5, "MP2": 3573.5, "CCSD(T)": 3574.1, "ZBL": 3515.1, "Kr–C": 3627.4, "Molière": 3671.3}, {"distance_Å": 0.35, "r²SCAN": 2411.8, "LDA": 2402.0, "PBE0": 2410.4, "ωB97M-V": 2412.9, "Hartree–Fock": 2418.2, "MP2": 2413.1, "CCSD(T)": 2413.5, "ZBL": 2407.2, "Kr–C": 2509.8, "Molière": 2625.0}, {"distance_Å": 0.4, "r²SCAN": 1695.9, "LDA": 1687.1, "PBE0": 1694.5, "ωB97M-V": 1696.5, "Hartree–Fock": 1701.1, "MP2": 1696.5, "CCSD(T)": 1696.6, "ZBL": 1702.8, "Kr–C": 1789.3, "Molière": 1940.0}, {"distance_Å": 0.45, "r²SCAN": 1236.9, "LDA": 1229.1, "PBE0": 1235.7, "ωB97M-V": 1237.4, "Hartree–Fock": 1242.0, "MP2": 1237.4, "CCSD(T)": 1237.6, "ZBL": 1236.4, "Kr–C": 1306.3, "Molière": 1469.0}, {"distance_Å": 0.5, "r²SCAN": 928.4, "LDA": 921.3, "PBE0": 927.6, "ωB97M-V": 928.9, "Hartree–Fock": 934.3, "MP2": 929.1, "CCSD(T)": 929.6, "ZBL": 917.3, "Kr–C": 972.6, "Molière": 1132.7}, {"distance_Å": 0.6, "r²SCAN": 530.5, "LDA": 525.2, "PBE0": 530.4, "ωB97M-V": 531.1, "Hartree–Fock": 535.9, "MP2": 530.8, "CCSD(T)": 531.5, "ZBL": 531.3, "Kr–C": 565.4, "Molière": 700.0}, {"distance_Å": 0.7, "r²SCAN": 303.0, "LDA": 299.4, "PBE0": 303.1, "ωB97M-V": 303.6, "Hartree–Fock": 306.7, "MP2": 302.9, "CCSD(T)": 303.4, "ZBL": 324.1, "Kr–C": 345.5, "Molière": 448.0}, {"distance_Å": 0.8, "r²SCAN": 181.2, "LDA": 178.4, "PBE0": 181.5, "ωB97M-V": 181.8, "Hartree–Fock": 184.5, "MP2": 181.1, "CCSD(T)": 181.5, "ZBL": 205.5, "Kr–C": 219.4, "Molière": 293.6}, {"distance_Å": 0.9, "r²SCAN": 114.0, "LDA": 111.6, "PBE0": 114.3, "ωB97M-V": 114.4, "Hartree–Fock": 117.1, "MP2": 113.9, "CCSD(T)": 114.4, "ZBL": 134.2, "Kr–C": 143.5, "Molière": 195.7}, {"distance_Å": 1.0, "r²SCAN": 74.25, "LDA": 72.17, "PBE0": 74.55, "ωB97M-V": 74.64, "Hartree–Fock": 77.4, "MP2": 74.31, "CCSD(T)": 74.72, "ZBL": 89.76, "Kr–C": 96.09, "Molière": 132.1}, {"distance_Å": 1.1, "r²SCAN": 48.97, "LDA": 47.09, "PBE0": 49.24, "ωB97M-V": 49.27, "Hartree–Fock": 52.13, "MP2": 49.08, "CCSD(T)": 49.49, "ZBL": 61.26, "Kr–C": 65.51, "Molière": 90.14}, {"distance_Å": 1.2, "r²SCAN": 31.87, "LDA": 30.12, "PBE0": 32.1, "ωB97M-V": 32.09, "Hartree–Fock": 35.01, "MP2": 31.99, "CCSD(T)": 32.4, "ZBL": 42.54, "Kr–C": 45.31, "Molière": 62.01}, {"distance_Å": 1.3, "r²SCAN": 19.92, "LDA": 18.29, "PBE0": 20.13, "ωB97M-V": 20.1, "Hartree–Fock": 23.01, "MP2": 20.05, "CCSD(T)": 20.44, "ZBL": 30.01, "Kr–C": 31.7, "Molière": 42.96}, {"distance_Å": 1.4, "r²SCAN": 11.55, "LDA": 10.04, "PBE0": 11.74, "ωB97M-V": 11.72, "Hartree–Fock": 14.56, "MP2": 11.69, "CCSD(T)": 12.05, "ZBL": 21.47, "Kr–C": 22.38, "Molière": 29.94}, {"distance_Å": 1.5, "r²SCAN": 5.783, "LDA": 4.388, "PBE0": 5.963, "ωB97M-V": 5.952, "Hartree–Fock": 8.71, "MP2": 5.939, "CCSD(T)": 6.254, "ZBL": 15.56, "Kr–C": 15.92, "Molière": 20.97}, {"distance_Å": 1.6, "r²SCAN": 1.919, "LDA": 0.627, "PBE0": 2.099, "ωB97M-V": 2.104, "Hartree–Fock": 4.78, "MP2": 2.089, "CCSD(T)": 2.365, "ZBL": 11.42, "Kr–C": 11.39, "Molière": 14.76}, {"distance_Å": 1.8, "r²SCAN": -2.071, "LDA": -3.225, "PBE0": -1.891, "ωB97M-V": -1.849, "Hartree–Fock": 0.723, "MP2": -1.897, "CCSD(T)": -1.685, "ZBL": 6.353, "Kr–C": 5.92, "Molière": 7.39}, {"distance_Å": 2.0, "r²SCAN": -3.246, "LDA": -4.34, "PBE0": -3.065, "ωB97M-V": -3.077, "Hartree–Fock": -0.804, "MP2": -3.071, "CCSD(T)": -2.927, "ZBL": 3.672, "Kr–C": 3.122, "Molière": 3.746}], "closest_approach": {"about": "The turning point of a head-on collision with that energy in the centre-of-mass frame, by interpolating each method's energies.", "values": [{"energy_eV": 1, "distance_Å": {"r²SCAN": 1.632, "LDA": 1.587, "PBE0": 1.639, "ωB97M-V": 1.639, "Hartree–Fock": 1.778, "MP2": 1.638, "CCSD(T)": 1.648, "ZBL": 2.524, "Kr–C": 2.365, "Molière": 2.397}, "formulas'_errors_in_%_of_r²SCAN's_distance": {"ZBL": 54.7, "Kr–C": 44.9, "Molière": 46.9}, "of_the_methods_but_Hartree–Fock": {"spread_in_%_of_r²SCAN's_distance": 3.7, "against_ZBL": "all stop the atoms closer together"}}, {"energy_eV": 3, "distance_Å": {"r²SCAN": 1.567, "LDA": 1.532, "PBE0": 1.572, "ωB97M-V": 1.572, "Hartree–Fock": 1.666, "MP2": 1.572, "CCSD(T)": 1.58, "ZBL": 2.077, "Kr–C": 2.013, "Molière": 2.066}, "formulas'_errors_in_%_of_r²SCAN's_distance": {"ZBL": 32.5, "Kr–C": 28.4, "Molière": 31.9}, "of_the_methods_but_Hartree–Fock": {"spread_in_%_of_r²SCAN's_distance": 3.1, "against_ZBL": "all stop the atoms closer together"}}, {"energy_eV": 10, "distance_Å": {"r²SCAN": 1.423, "LDA": 1.401, "PBE0": 1.426, "ωB97M-V": 1.426, "Hartree–Fock": 1.474, "MP2": 1.426, "CCSD(T)": 1.431, "ZBL": 1.644, "Kr–C": 1.639, "Molière": 1.712}, "formulas'_errors_in_%_of_r²SCAN's_distance": {"ZBL": 15.5, "Kr–C": 15.2, "Molière": 20.3}, "of_the_methods_but_Hartree–Fock": {"spread_in_%_of_r²SCAN's_distance": 2.1, "against_ZBL": "all stop the atoms closer together"}}, {"energy_eV": 30, "distance_Å": {"r²SCAN": 1.213, "LDA": 1.201, "PBE0": 1.215, "ωB97M-V": 1.215, "Hartree–Fock": 1.238, "MP2": 1.214, "CCSD(T)": 1.217, "ZBL": 1.3, "Kr–C": 1.316, "Molière": 1.399}, "formulas'_errors_in_%_of_r²SCAN's_distance": {"ZBL": 7.1, "Kr–C": 8.4, "Molière": 15.3}, "of_the_methods_but_Hartree–Fock": {"spread_in_%_of_r²SCAN's_distance": 1.4, "against_ZBL": "all stop the atoms closer together"}}, {"energy_eV": 100, "distance_Å": {"r²SCAN": 0.93, "LDA": 0.925, "PBE0": 0.931, "ωB97M-V": 0.931, "Hartree–Fock": 0.937, "MP2": 0.93, "CCSD(T)": 0.931, "ZBL": 0.973, "Kr–C": 0.99, "Molière": 1.073}, "formulas'_errors_in_%_of_r²SCAN's_distance": {"ZBL": 4.6, "Kr–C": 6.4, "Molière": 15.4}, "of_the_methods_but_Hartree–Fock": {"spread_in_%_of_r²SCAN's_distance": 0.7, "against_ZBL": "all stop the atoms closer together"}}, {"energy_eV": 300, "distance_Å": {"r²SCAN": 0.702, "LDA": 0.7, "PBE0": 0.702, "ωB97M-V": 0.702, "Hartree–Fock": 0.704, "MP2": 0.702, "CCSD(T)": 0.702, "ZBL": 0.716, "Kr–C": 0.73, "Molière": 0.795}, "formulas'_errors_in_%_of_r²SCAN's_distance": {"ZBL": 2.1, "Kr–C": 4.0, "Molière": 13.2}, "of_the_methods_but_Hartree–Fock": {"spread_in_%_of_r²SCAN's_distance": 0.4, "against_ZBL": "all stop the atoms closer together"}}, {"energy_eV": 1000, "distance_Å": {"r²SCAN": 0.4869, "LDA": 0.4857, "PBE0": 0.4868, "ωB97M-V": 0.487, "Hartree–Fock": 0.488, "MP2": 0.4871, "CCSD(T)": 0.4871, "ZBL": 0.4852, "Kr–C": 0.4952, "Molière": 0.525}, "formulas'_errors_in_%_of_r²SCAN's_distance": {"ZBL": -0.4, "Kr–C": 1.7, "Molière": 7.8}, "of_the_methods_but_Hartree–Fock": {"spread_in_%_of_r²SCAN's_distance": 0.3, "against_ZBL": "all stop the atoms farther apart"}}, {"energy_eV": 3000, "distance_Å": {"r²SCAN": 0.3216, "LDA": 0.3211, "PBE0": 0.3215, "ωB97M-V": 0.3217, "Hartree–Fock": 0.3219, "MP2": 0.3217, "CCSD(T)": 0.3217, "ZBL": 0.3203, "Kr–C": 0.3252, "Molière": 0.3294}, "formulas'_errors_in_%_of_r²SCAN's_distance": {"ZBL": -0.4, "Kr–C": 1.1, "Molière": 2.4}, "of_the_methods_but_Hartree–Fock": {"spread_in_%_of_r²SCAN's_distance": 0.2, "against_ZBL": "all stop the atoms farther apart"}}]}, "momentum_transfer_cross_section": {"about": "The classical scattering integral of 1 − cos θ over the impact area, at that energy in the centre-of-mass frame, by our own quadrature. A calculated curve counts only where it's positive, so the pair's attraction is left out. The nuclear stopping is the energy that the moving atom loses to one at rest, integrated over the impact area, and so is that area times half its loss in a head-on collision. It's for the elements' mean masses, and leaves out electronic stopping.", "values": [{"energy_eV": 100, "area_Å²": {"r²SCAN": 3.29, "LDA": 3.25, "PBE0": 3.3, "ωB97M-V": 3.3, "Hartree–Fock": 3.36, "MP2": 3.29, "CCSD(T)": 3.3, "ZBL": 3.56, "Kr–C": 3.69, "Molière": 4.29}, "formulas'_errors_in_%_of_r²SCAN's_area": {"ZBL": 8.3, "Kr–C": 12.2, "Molière": 30.2}, "nuclear_stopping": {"Si on As": {"energy_in_the_laboratory_eV": 137, "eV_Å²": {"r²SCAN": 179.0, "ZBL": 194.0}}, "As on Si": {"energy_in_the_laboratory_eV": 367, "eV_Å²": {"r²SCAN": 479.0, "ZBL": 519.0}}}}, {"energy_eV": 300, "area_Å²": {"r²SCAN": 1.89, "LDA": 1.88, "PBE0": 1.89, "ωB97M-V": 1.9, "Hartree–Fock": 1.91, "MP2": 1.89, "CCSD(T)": 1.89, "ZBL": 2.0, "Kr–C": 2.08, "Molière": 2.47}, "formulas'_errors_in_%_of_r²SCAN's_area": {"ZBL": 5.8, "Kr–C": 10.0, "Molière": 30.5}, "nuclear_stopping": {"Si on As": {"energy_in_the_laboratory_eV": 412, "eV_Å²": {"r²SCAN": 310.0, "ZBL": 328.0}}, "As on Si": {"energy_in_the_laboratory_eV": 1100, "eV_Å²": {"r²SCAN": 826.0, "ZBL": 875.0}}}}, {"energy_eV": 1000, "area_Å²": {"r²SCAN": 0.965, "LDA": 0.96, "PBE0": 0.965, "ωB97M-V": 0.966, "Hartree–Fock": 0.969, "MP2": 0.966, "CCSD(T)": 0.966, "ZBL": 0.964, "Kr–C": 1.0, "Molière": 1.17}, "formulas'_errors_in_%_of_r²SCAN's_area": {"ZBL": -0.1, "Kr–C": 4.1, "Molière": 20.7}, "nuclear_stopping": {"Si on As": {"energy_in_the_laboratory_eV": 1375, "eV_Å²": {"r²SCAN": 526.0, "ZBL": 526.0}}, "As on Si": {"energy_in_the_laboratory_eV": 3668, "eV_Å²": {"r²SCAN": 1400.0, "ZBL": 1400.0}}}}, {"energy_eV": 3000, "area_Å²": {"r²SCAN": 0.447, "LDA": 0.445, "PBE0": 0.446, "ωB97M-V": 0.447, "Hartree–Fock": 0.448, "MP2": 0.447, "CCSD(T)": 0.447, "ZBL": 0.445, "Kr–C": 0.461, "Molière": 0.497}, "formulas'_errors_in_%_of_r²SCAN's_area": {"ZBL": -0.4, "Kr–C": 3.3, "Molière": 11.3}, "nuclear_stopping": {"Si on As": {"energy_in_the_laboratory_eV": 4125, "eV_Å²": {"r²SCAN": 731.0, "ZBL": 727.0}}, "As on Si": {"energy_in_the_laboratory_eV": 11003, "eV_Å²": {"r²SCAN": 1950.0, "ZBL": 1940.0}}}}]}, "electronic_states": {"about": "In r²SCAN. The screening is the energy as a share of the bare nuclei's repulsion. The spin is the excess of electrons with one spin over those with the other, or 2S. Where S² is well over S(S + 1), the determinant mixes several spin states, and its spin needn't be the true ground state's. Other methods' spins are given where their lowest configuration's differs. A dipole is positive if the second atom's end is. The next configuration's energy is over the lowest's, and is given only where one that was run lies within 1 eV. It has to differ in its numbers of σ, π, δ or φ electrons, or of doubly filled orbitals.", "values": [{"distance_Å": 0.2, "screening": 0.264, "electrons": "21 σ, 20 π, 6 δ", "spin": 3, "S²": 3.75, "highest_filled_level_eV": -4.62, "dipole_D": -0.21, "starts_tried": 15}, {"distance_Å": 0.25, "screening": 0.206, "electrons": "21 σ, 20 π, 6 δ", "spin": 3, "S²": 3.76, "highest_filled_level_eV": -3.58, "dipole_D": 0.0, "next_configuration_eV": 0.91, "starts_tried": 20}, {"distance_Å": 0.3, "screening": 0.161, "electrons": "21 σ, 22 π, 4 δ", "spin": 3, "S²": 3.75, "highest_filled_level_eV": -3.45, "dipole_D": -0.98, "starts_tried": 17}, {"distance_Å": 0.35, "screening": 0.127, "electrons": "21 σ, 22 π, 4 δ", "spin": 3, "S²": 3.75, "highest_filled_level_eV": -3.63, "dipole_D": -2.01, "starts_tried": 18}, {"distance_Å": 0.4, "screening": 0.102, "electrons": "22 σ, 21 π, 4 δ", "spin": 1, "S²": 0.78, "highest_filled_level_eV": -3.33, "dipole_D": -0.31, "next_configuration_eV": 0.12, "starts_tried": 18}, {"distance_Å": 0.45, "screening": 0.0837, "electrons": "22 σ, 21 π, 4 δ", "spin": 1, "S²": 0.76, "highest_filled_level_eV": -2.46, "dipole_D": -0.36, "starts_tried": 11}, {"distance_Å": 0.5, "screening": 0.0698, "electrons": "22 σ, 21 π, 4 δ", "spin": 1, "S²": 0.76, "highest_filled_level_eV": -1.84, "dipole_D": -0.67, "next_configuration_eV": 0.71, "starts_tried": 8}, {"distance_Å": 0.6, "screening": 0.0479, "electrons": "22 σ, 21 π, 4 δ", "spin": 1, "S²": 0.75, "highest_filled_level_eV": -1.15, "dipole_D": -1.01, "next_configuration_eV": 0.34, "starts_tried": 8}, {"distance_Å": 0.7, "screening": 0.0319, "electrons": "23 σ, 20 π, 4 δ", "spin": 1, "S²": 0.75, "highest_filled_level_eV": -2.35, "dipole_D": 0.99, "starts_tried": 8}, {"distance_Å": 0.8, "screening": 0.0218, "electrons": "23 σ, 20 π, 4 δ", "spin": 1, "S²": 0.76, "highest_filled_level_eV": -2.93, "dipole_D": 0.71, "starts_tried": 8}, {"distance_Å": 0.9, "screening": 0.0154, "electrons": "23 σ, 20 π, 4 δ", "spin": 1, "S²": 0.76, "highest_filled_level_eV": -3.32, "dipole_D": 0.44, "starts_tried": 6}, {"distance_Å": 1.0, "screening": 0.0112, "electrons": "23 σ, 20 π, 4 δ", "spin": 1, "S²": 0.76, "highest_filled_level_eV": -3.67, "dipole_D": 0.21, "starts_tried": 6}, {"distance_Å": 1.1, "screening": 0.0081, "electrons": "23 σ, 20 π, 4 δ", "spin": 1, "S²": 0.76, "highest_filled_level_eV": -4.1, "dipole_D": 0.0, "starts_tried": 6}, {"distance_Å": 1.2, "screening": 0.00575, "electrons": "23 σ, 20 π, 4 δ", "spin": 1, "S²": 0.76, "highest_filled_level_eV": -4.61, "dipole_D": -0.2, "starts_tried": 15}, {"distance_Å": 1.3, "screening": 0.00389, "electrons": "23 σ, 20 π, 4 δ", "spin": 1, "S²": 0.76, "highest_filled_level_eV": -5.14, "dipole_D": -0.39, "starts_tried": 13}, {"distance_Å": 1.4, "screening": 0.00243, "electrons": "23 σ, 20 π, 4 δ", "spin": 1, "S²": 0.76, "highest_filled_level_eV": -5.64, "dipole_D": -0.55, "starts_tried": 14}, {"distance_Å": 1.5, "screening": 0.0013, "electrons": "23 σ, 20 π, 4 δ", "spin": 1, "S²": 0.76, "highest_filled_level_eV": -6.05, "dipole_D": -0.69, "starts_tried": 12}, {"distance_Å": 1.6, "screening": 0.000461, "electrons": "23 σ, 20 π, 4 δ", "spin": 1, "S²": 0.76, "highest_filled_level_eV": -6.37, "dipole_D": -0.79, "starts_tried": 12}, {"distance_Å": 1.8, "screening": -0.00056, "electrons": "23 σ, 20 π, 4 δ", "spin": 1, "S²": 0.76, "highest_filled_level_eV": -6.6, "dipole_D": -0.93, "next_configuration_eV": 0.91, "starts_tried": 14}, {"distance_Å": 2.0, "screening": -0.000976, "electrons": "23 σ, 20 π, 4 δ", "spin": 1, "S²": 0.76, "highest_filled_level_eV": -6.2, "dipole_D": -1.04, "next_configuration_eV": 0.22, "starts_tried": 24}]}, "convergence_with_the_basis": [{"distance_Å": 0.3, "r²SCAN_eV": {"double_zeta": 3617.6, "triple_zeta": 3571.3, "quadruple_zeta": 3567.9}, "triple_over_quadruple_in_%": 0.1}, {"distance_Å": 0.7, "r²SCAN_eV": {"double_zeta": 304.9, "triple_zeta": 303.0, "quadruple_zeta": 302.8}, "triple_over_quadruple_in_%": 0.1}, {"distance_Å": 1.2, "r²SCAN_eV": {"double_zeta": 32.09, "triple_zeta": 31.87, "quadruple_zeta": 31.8}, "triple_over_quadruple_in_%": 0.2}, {"distance_Å": 1.6, "r²SCAN_eV": {"double_zeta": 1.99, "triple_zeta": 1.919, "quadruple_zeta": 1.902}, "triple_over_quadruple_in_%": 0.9}], "against_VASP": {"about": "How close VASP's PAW files can come. These are other runs than those above: r²SCAN without spin and with Fermi smearing of 0.3 eV, for the pair and its atoms, so that both codes treat spin and occupations alike. The values are free energies. VASP had its PBE-made files, a cubic box of 11 Å and the stated cutoff. Its error is against PySCF with all electrons, and includes those of its frozen cores, its overlapping spheres, its cutoff and its box, and that of PySCF's basis. The box's reached 3.5% in tests with Cs, at 3 eV. VASP's error is given as a percentage only where the all-electron repulsion is over 3 eV. A null is a run that didn't converge or finish, as VASP's may not where its spheres overlap far.", "values": [{"distance_Å": 0.8, "all_electrons_eV": 180.1, "VASP_eV": {"Si and As at 400 eV": 134.0, "Si and As_d at 400 eV": 136.9, "Si_sv_GW and As_sv_GW at 900 eV": 298.3}, "error_in_%": {"Si and As at 400 eV": -25.6, "Si and As_d at 400 eV": -24.0, "Si_sv_GW and As_sv_GW at 900 eV": 65.7}}, {"distance_Å": 0.9, "all_electrons_eV": 112.8, "VASP_eV": {"Si and As at 400 eV": 97.27, "Si and As_d at 400 eV": 94.96, "Si_sv_GW and As_sv_GW at 900 eV": 163.4}, "error_in_%": {"Si and As at 400 eV": -13.8, "Si and As_d at 400 eV": -15.8, "Si_sv_GW and As_sv_GW at 900 eV": 44.9}}, {"distance_Å": 1.0, "all_electrons_eV": 73.09, "VASP_eV": {"Si and As at 400 eV": 69.47, "Si and As_d at 400 eV": 66.99, "Si_sv_GW and As_sv_GW at 900 eV": 91.8}, "error_in_%": {"Si and As at 400 eV": -5.0, "Si and As_d at 400 eV": -8.3, "Si_sv_GW and As_sv_GW at 900 eV": 25.6}}, {"distance_Å": 1.1, "all_electrons_eV": 47.8, "VASP_eV": {"Si and As at 400 eV": 48.04, "Si and As_d at 400 eV": 46.85, "Si_sv_GW and As_sv_GW at 900 eV": 53.51}, "error_in_%": {"Si and As at 400 eV": 0.5, "Si and As_d at 400 eV": -2.0, "Si_sv_GW and As_sv_GW at 900 eV": 11.9}}, {"distance_Å": 1.2, "all_electrons_eV": 30.69, "VASP_eV": {"Si and As at 400 eV": 31.53, "Si and As_d at 400 eV": 31.49, "Si_sv_GW and As_sv_GW at 900 eV": 32.06}, "error_in_%": {"Si and As at 400 eV": 2.7, "Si and As_d at 400 eV": 2.6, "Si_sv_GW and As_sv_GW at 900 eV": 4.5}}, {"distance_Å": 1.3, "all_electrons_eV": 18.74, "VASP_eV": {"Si and As at 400 eV": 19.26, "Si and As_d at 400 eV": 19.72, "Si_sv_GW and As_sv_GW at 900 eV": 19.05}, "error_in_%": {"Si and As at 400 eV": 2.8, "Si and As_d at 400 eV": 5.3, "Si_sv_GW and As_sv_GW at 900 eV": 1.7}}, {"distance_Å": 1.4, "all_electrons_eV": 10.37, "VASP_eV": {"Si and As at 400 eV": 10.57, "Si and As_d at 400 eV": 11.02, "Si_sv_GW and As_sv_GW at 900 eV": 10.48}, "error_in_%": {"Si and As at 400 eV": 2.0, "Si and As_d at 400 eV": 6.3, "Si_sv_GW and As_sv_GW at 900 eV": 1.1}}, {"distance_Å": 1.5, "all_electrons_eV": 4.6, "VASP_eV": {"Si and As at 400 eV": 4.655, "Si and As_d at 400 eV": 4.91, "Si_sv_GW and As_sv_GW at 900 eV": 4.655}, "error_in_%": {"Si and As at 400 eV": 1.2, "Si and As_d at 400 eV": 6.7, "Si_sv_GW and As_sv_GW at 900 eV": 1.2}}, {"distance_Å": 1.6, "all_electrons_eV": 0.735, "VASP_eV": {"Si and As at 400 eV": 0.748, "Si and As_d at 400 eV": 0.831, "Si_sv_GW and As_sv_GW at 900 eV": 0.761}}, {"distance_Å": 1.8, "all_electrons_eV": -3.343, "VASP_eV": {"Si and As at 400 eV": -3.34, "Si and As_d at 400 eV": -3.355, "Si_sv_GW and As_sv_GW at 900 eV": -3.333}}, {"distance_Å": 2.0, "all_electrons_eV": -4.759, "VASP_eV": {"Si and As at 400 eV": -4.764, "Si and As_d at 400 eV": -4.764, "Si_sv_GW and As_sv_GW at 900 eV": -4.753}}]}, "run_times": ["a free atom's levels in PySCF, in r²SCAN and then Hartree–Fock, to choose its frozen core, 2 runs (1 atoms): 2 to 3 s each on 16 vCPUs (AMD EPYC, Intel Xeon).", "all-electron runs of a free atom in PySCF: a search of its configurations in r²SCAN, and then LDA, PBE0, ωB97M-V, Hartree–Fock, MP2 and CCSD(T), 2 runs (1 atoms): 12 to 35 s each on 16 vCPUs (AMD EPYC).", "all-electron runs of the pair at each distance in PySCF: a search of its configurations in r²SCAN, and then LDA, PBE0, ωB97M-V, Hartree–Fock, MP2 and CCSD(T) (2 atoms): 2,312 s on 32 vCPUs (AMD EPYC).", "a search of the pair's configurations, in all-electron Hartree–Fock in PySCF (2 atoms): 186 s on 16 vCPUs (AMD EPYC).", "all-electron r²SCAN single points without spin in PySCF, of the pair and its atoms (2 atoms): 83 s on 16 vCPUs (AMD EPYC)."]}